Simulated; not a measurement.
{"formula": "CsRb2SiF7", "space_group": "P4/mbm", "property": "effective masses", "method": {"name": "r²SCAN without spin–orbit coupling or phonons, as the bare bands' conductivity masses, averaged over each edge's carriers at 300 K", "program": "The DFT code and BoltzTraP2 26.3.1", "known_error": "In our tests against HSE06 with spin–orbit coupling, r²SCAN's mean masses were 8% off for the electrons of 12 semiconductors and 13% off for the holes of nine, which were mostly too light."}, "notes": ["A carrier's mass is the harmonic mean over directions.", "The distance to the next band is the least at one k-point, among the states within 0.1 eV of the edge.", "Values are capped at 50 mₑ. A heavier mass is only rough, and the interpolation's noise can make it far too light.", "The remaining notes are on the crystal's structure and ground state.", "The gap of a halide in r²SCAN is typically 25 to 35% too narrow, by our tests."], "structure": {"cell": {"a": 8.031, "c": 5.859}, "sites": [["Cs", "2a", 0, 0, 0], ["Rb", "4h", 0.1935, 0.6935, 0.5], ["Si", "2d", 0, 0.5, 0], ["F", "2b", 0, 0, 0.5], ["F", "4g", 0.1488, 0.6488, 0], ["F", "8k", 0.3948, 0.8948, 0.2068]], "relaxed_in": "r²SCAN", "starting_structure": "a measured one from the Crystallography Open Database"}, "values": {"electron_mass_mₑ": 0.49, "electron_masses_by_direction_mₑ": {"in the ab plane": 0.48, "along c": 0.49}, "electron_density_of_states_mass_mₑ": 0.48, "effective_density_of_conduction_states_at_300_K_per_cm3": 8.4e+18, "conduction_bottom_at": "Γ", "distance_to_the_next_conduction_band_eV": 1.37, "hole_mass_mₑ": 2.1, "hole_masses_by_direction_mₑ": {"in the ab plane": "over 50", "along c": 0.69}, "hole_density_of_states_mass_mₑ": 11, "effective_density_of_valence_states_at_300_K_per_cm3": 8.7e+20, "valence_top_at": "Γ", "distance_to_the_next_valence_band_eV": 0.0}, "ground_state": {"method": "r²SCAN", "program": "dft", "energy_above_hull_meV_per_atom": 0, "magnetic_order": "none"}, "notes_on_the_results": {"notes": ["Holes, whose edge lies at Γ: 640 mₑ in the ab plane and 0.69 along c, with a harmonic mean of 2.07. Their density-of-states mass, with all bands and valleys, is 10.7 mₑ. At the edge's own wavevector, the next band lies 0.02 eV lower. Among the states within 0.1 eV of the edge, that vertical distance falls to zero."]}, "run_times": {"this_property": ["r²SCAN single point with band energies (22 atoms, 24 k-points, bands at 24 k-points): 17 s on 4 vCPUs (AMD EPYC).", "r²SCAN single point with band energies, 4 runs (22 atoms, 24 k-points): from 15 s to 19 s (both of those: bands at 320 k-points) on 16 vCPUs (AMD EPYC), summing to 70 s.", "BoltzTraP2, band interpolation and Boltzmann transport (22 atoms, 7 bands, 359 irreducible k-points): 5 s on 4 vCPUs (AMD EPYC).", "Together these used 20 vCPU-minutes."]}}